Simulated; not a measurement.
{"formula": "Ga5Sn2", "space_group": "C2/m", "property": "Mössbauer parameters", "of": {"nucleus": "119Sn"}, "method": {"name": "r²SCAN", "program": "dft", "known_error": "In our tests its isomer shifts missed 27 measured ones by 0.12 mm/s on average, and its splittings were typically a quarter off, and too large for tin(II)."}, "notes": ["The parameters are for atoms at rest. Velocities are for the γ ray of 23.87 keV. The splitting has the sign of eQVzz, for the excited level's tabulated quadrupole moment Q of −132 mb (Stone, IAEA, INDC(NDS)-0833, 2021).", "The isomer shift is against CaSnO₃ or SnO₂, from the density at the nucleus by a straight line that is fitted to the measured shifts of 27 sites. How well it ranks similar crystals hasn't been tested.", "Spin–orbit coupling is left out, which can move the gradients at and beside Sn. In our tests it moved some heavy elements' by next to nothing, and Bi's in Bi₂Se₃ by over half.", "The remaining notes are on the crystal's structure and ground state.", "r²SCAN puts grey tin, the reference for Sn, about 0.1 eV per atom too far below white tin, the metal (against the real difference in Mehl et al., arXiv:2010.07168). So a metal's formation energy can be about 0.1 eV too high for each Sn atom, as our fit to measured intermetallics also finds, with a wide scatter. That changes its energy above the hull only where elemental Sn is a competing phase."], "caution": "The crystal's structure or ground state is in some doubt; see the notes after the results.", "structure": {"cell": {"a": 12.438, "b": 4.078, "c": 7.635, "beta": 128.19}, "sites": [["Ga", "2a", 0, 0, 0], ["Ga", "4i", 0.1291, 0, 0.6349], ["Ga", "4i", 0.2307, 0, 0.09], ["Sn", "4i", 0.3756, 0, 0.6569]], "relaxed_in": "r²SCAN", "starting_structure": "a calculated one from the Alexandria database"}, "values": {"sites": {"Sn": {"isomer_shift_mm_per_s": 2.68, "quadrupole_splitting_mm_per_s": -0.54, "Vzz_1e21_V_per_m2": 6.56, "asymmetry": 0.05, "Vzz_axis": "along a (towards a neighbouring Ga)"}}}, "ground_state": {"method": "r²SCAN", "program": "dft", "energy_above_hull_meV_per_atom": 114, "magnetic_order": "none"}, "notes_on_the_results": {"notes": ["By Löwdin's projections, Sn's valence shell holds 1.49 s and 2.15 p electrons, of which the p orbital along the axis of Vzz holds 0.67 electrons, and the two across it 0.74 each on average. These counts move charge from anions to cations, so they compare only between sites with like neighbours, and to about 0.03 electron. In our tests an imbalance of under 0.2 electron followed the gradient poorly. In a few test crystals an s electron was worth about +3.6 mm/s of shift, and a p electron −0.4.", "The remaining notes are on the crystal's structure and ground state.", "The crystal's relaxation moved far from the starting structure."]}, "run_times": {"this_property": ["r²SCAN single point with electric field gradients, 2 runs (7 atoms): 25 s (1,536 k-points) and 29 s (2,880 k-points) on 16 vCPUs.", "r²SCAN single point (7 atoms, 576 k-points): 44 s on 4 vCPUs (AMD EPYC).", "Together these used 17 vCPU-minutes."]}}